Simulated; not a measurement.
{"step": "TiCpCl3* → TiCpCl2* + Cl*", "abbreviations": {"Cp": "cyclopentadienyl, C5H5"}, "face": "C49-TiSi₂(021)", "about": "Part of a network of reactions for the thermal atomic layer deposition of TiSi2 on itself. The slab was cut from the crystal at rev-vdW-DF2's lattice (a = 3.537, b = 13.585, c = 3.572 Å), and is 8.6 Å thick, with its lowest 56% of atoms held and Si outermost. In rev-vdW-DF2 it had the lowest surface energy, by only 0.1%, of 34 endings of 9 low-index faces that aren't polar, each in its smallest cell, at chemical potentials midway between those of the film's equilibria with its two neighbouring solids. In rev-vdW-DF2's tests of this slab with Cl, CO and an adatom, a finer k-mesh than the energies' moved an energy of adsorption by up to 0.010 eV (0.7%), a wider cell (where the site was the same) by 0.01 eV (0.8%), and more held layers by 0.04 eV (3.3%), where the percentages are of those energies' mean size. By rev-vdW-DF2's static energies this ending would take up more Si even at the film's Si-poor limit, so a lone fragment here binds to a face that would probably be partly covered. The solid TiSi2 of a cycle's reactions is the usual form, against which this one's static energy is -0.015 eV an atom in rev-vdW-DF2. The film is taken to be this form of the crystal, though it may grow in another, or be amorphous.", "method": "Plane-wave PAW DFT in our DFT code. rev-vdW-DF2 made the structures and vibrations, from starts that learned potentials proposed, and r²SCAN+rVV10, optB88-vdW and RPBE are single points on those structures. optB88-vdW is close kin to rev-vdW-DF2, so their agreement shows little, and RPBE has no dispersion, so it binds large fragments too weakly. A star marks what is adsorbed. Each fragment is alone in its cell on a clean face, where a film that grows is crowded and rough. Energies are electronic, with no zero-point energy unless they say so. The slab is Ti30Si60, with its lowest 50 atoms held, in a cell of 1.36 nm² by 27.5 Å, with a dipole correction. Its k-mesh is 2×2 shifted for structures and 3×3 for energies, which are extrapolated from a Gaussian smearing of 0.2 eV. Each energy had a search for lower electronic states. rev-vdW-DF2's also tested for a magnet, and the other methods have spin only where it found one. Wavenumbers are with the slab held still, so by the reduced mass the stretch of a bond to one of its atoms is too low, by up to about half where that atom is much the lighter. Reactants and products are each at their lowest found, and apart, from runs that aren't among those timed here. For a metal complex that any cycle doses, a whole silane, H2, O2, O3 and N2O, that is only among the forms in which it lands from the gas. Free molecules and solids were relaxed in rev-vdW-DF2 too, in cells and meshes of their own, and each method has one cutoff for them and the slab. Atoms count as bonded within 1.22 times the sum of their covalent radii plus 0.1 Å, and hollows of different stacking aren't told apart.", "search": "The learned potential PET-MAD began 18 scans and 40 guesses with the bonds half made, and refined the lowest, which it also tried at 24 other places. Another learned potential climbed from 32 copies of the lowest tops. DFT tried 2 of the lowest paths, and a lower one may exist. Moves between sites and conformers are taken to be faster than the step. One calculator jumped between all these structures, which is the likely cause of any warning on its trajectory's energy.", "known_errors": ["Against 15 barriers of small molecules on Ru, Rh, Ir and NiAl, derived from measurements (three are those of functionals that match molecular beams, one of them RPBE), the mean absolute error was 0.41 eV (46% of the mean size) in rev-vdW-DF2, 0.50 (55%) in r²SCAN+rVV10, 0.35 (39%) in optB88-vdW and 0.16 (18%) in RPBE. On average rev-vdW-DF2 put the 7 from the gas 0.56 eV (77%) too low, the 5 splittings on the surface 0.29 eV (31%) too low and the 3 recombinations 0.28 eV (22%) too high. In rev-vdW-DF2, 29 differences between them of over 0.2 eV (0.87 on average) were 58% off, and 86% had the right sign. So rev-vdW-DF2 missed our pass mark (0.2 eV and 25%, with differences under 50% off and 85% right in sign). RPBE met it. Trends between faces are barely tested. No measured case had a halogen, a precursor or a large ligand, or was on Mo or a silicide.", "In all 26 whole reactions that were checked against tabulated enthalpies (of metal halides, carbonyls and RuO₄), all four methods put the way from the gaseous precursor to the film too far uphill, by a mean 1.6 to 1.9 eV a molecule (47% to 57% of the mean size). Their spread doesn't show this error, and how it's shared among the steps is unknown.", "A random 162 steps were searched again on PET-MAD alone, about three times as hard and from another seed. In rev-vdW-DF2 its top was over 0.1 eV lower (about 14% of a typical barrier) in 24, and that much higher in 11. Only 10 of the lower ones were converged saddles that lead to the products, and those were at most 0.5 eV lower.", "As a test of the program alone, VASP made r²SCAN+rVV10 single points on the same structures for 1099 steps of smaller fragments without spin. Its barriers differed from our DFT code's by a mean 0.004 eV (0.6% of their mean size), and by at most 0.03."], "outcome": "The top is a saddle that was converged on DFT's forces, with a negative curvature along its mode. DFT relaxations from its two sides gave the structures before and after it. Those could stop at 0.05 eV/Å, so either may be a shelf and no true minimum. It's the highest point of a path of several stages, not all of which DFT followed. The reactants are still whole on both sides of this saddle, so it only changes how they're bound. A further search went on from there towards the products, and its top lies 0.21 eV lower in rev-vdW-DF2.", "top_above_the_reactants_eV": {"rev-vdW-DF2": 0.15, "r²SCAN+rVV10": 0.2, "optB88-vdW": 0.16, "RPBE": 0.19, "range": "0.05 eV, 29% of their mean size (0.05 eV without RPBE)"}, "top_above_the_free_molecule_eV": {"rev-vdW-DF2": -0.35, "r²SCAN+rVV10": -0.54, "optB88-vdW": -0.38, "RPBE": 1.06, "range": "1.60 eV, 275% of their mean size (0.19 eV without RPBE)", "signs": "differ, but only by RPBE's"}, "reaction_energy_eV": {"rev-vdW-DF2": -1.94, "r²SCAN+rVV10": -1.85, "optB88-vdW": -1.88, "RPBE": -1.34, "range": "0.60 eV, 34% of their mean size (0.09 eV without RPBE)", "signs": "agree"}, "rates": {"about": "By transition-state theory, at kT/h over the highest in free energy of the top and the two sides, with no tunnelling, diffusion or count of equivalent paths. Where two fragments meet, a constant is per site, and is to be multiplied by both coverages. The adsorbate's atoms vibrate harmonically on a rigid slab, with imaginary modes and those under 50 cm⁻¹ raised to that, which understates the entropy of what is loosely bound.", "°C": [200, 300, 400], "forward": {"rev-vdW-DF2_zero_point_change_to_the_top_eV": -0.01, "rev-vdW-DF2_prefactor_over_the_top_at_300_°C_per_s": "1.9e+12", "log10_rate_constant_per_s": {"rev-vdW-DF2": [10.8, 11.1, 11.2], "r²SCAN+rVV10": [10.2, 10.6, 10.8], "optB88-vdW": [10.6, 10.9, 11.1], "RPBE": [10.3, 10.7, 10.9], "range": [0.6, 0.5, 0.4], "range_without_RPBE": [0.6, 0.5, 0.4]}}, "backward": {"rev-vdW-DF2_zero_point_change_to_the_top_eV": -0.03, "rev-vdW-DF2_prefactor_over_the_top_at_300_°C_per_s": "5.9e+13", "log10_rate_constant_per_s": {"rev-vdW-DF2": [-8.2, -4.3, -1.6], "r²SCAN+rVV10": [-7.7, -3.9, -1.3], "optB88-vdW": [-7.8, -4.0, -1.3], "RPBE": [-2.2, 0.6, 2.6], "range": [6.0, 4.9, 4.2], "range_without_RPBE": [0.5, 0.4, 0.3]}}, "from_the_gas": {"about": "Of an ideal gas that is trapped at every collision, and then either leaves or takes this step, on 15 sites a nm².", "collisions_per_site_and_s_at_10_Pa": [5500.0, 5000.0, 4600.0], "log10_chance_per_collision": {"rev-vdW-DF2": [-1.8, -2.2, -2.5], "r²SCAN+rVV10": [-0.2, -0.7, -1.1], "optB88-vdW": [-1.5, -2.0, -2.3], "RPBE": [-16.7, -14.6, -13.1], "range": [16.5, 13.9, 12.0], "range_without_RPBE": [1.6, 1.5, 1.4]}}}, "in_rev-vdW-DF2": {"apart": {"TiCpCl3*": "Cl to 1 Si and 1 Ti (×2)", "TiCpCl2*": "Ti to 2 Si and 2 Ti; Cl to 2 Ti (×2)", "Cl*": "Cl to 1 Si and 1 Ti"}, "along_the_path": {"before": {"eV_against_the_top_on_the_structures_mesh": -0.1, "parting_Ti1–Cl14_Å": 2.45, "bonded": "Cl to 1 Si and 1 Ti (×2)"}, "top": {"eV_against_the_top_on_the_structures_mesh": 0.0, "parting_Ti1–Cl14_Å": 2.43, "bonded": "Cl to 1 Si and 1 Ti (×2)"}, "after": {"eV_against_the_top_on_the_structures_mesh": -0.23, "parting_Ti1–Cl14_Å": 2.46, "bonded": "Ti to 1 Si and 2 Ti; Cl to 1 Si and 1 Ti (×2)"}}, "at_the_top": {"bonds_to_the_slab_Å": {"Cl12–Si(s)": [2.42], "Cl12–Ti(s)": [2.61], "Cl14–Si(s)": [2.42], "Cl14–Ti(s)": [2.62]}, "own_bonds_Å": {"Ti1–C2": 2.35, "Ti1–C4": 2.35, "C2–C4": 1.42, "Ti1–C6": 2.35, "C4–C6": 1.42, "Ti1–C8": 2.36, "C6–C8": 1.42, "Ti1–C10": 2.36, "C2–C10": 1.42, "C8–C10": 1.42, "Ti1–Cl12": 2.43, "Ti1–Cl13": 2.26, "Ti1–Cl14": 2.43}, "bader_charge_e": -0.68, "bader_charges_e": {"Ti1": 1.66, "C2": -0.14, "C4": -0.12, "C6": -0.14, "C8": -0.15, "C10": -0.15, "Cl12": -0.7, "Cl13": -0.57, "Cl14": -0.7}, "work_function_eV": {"clean": 4.95, "with_it": 4.29}, "d_band_centre_of_the_bonded_atoms_when_clean_eV": 1.01, "moment_of_the_cell_μB": 0.94, "largest_move_of_a_slab_atom_Å": 0.37, "wavenumbers_cm-1": "42i 35 36 45 57 84 90 104 119 142 170 180 219 235 276 314 345 396 588 593 790 792 811 824 829 888 900 1003 1010 1054 1054 1122 1251 1354 1358 1421 1425 3116 3124 3140 3142 3162", "structure_Å": "Ti1 0.00 0.00 2.69; C2 1.71 0.22 4.29; H3 2.34 -0.63 4.53; C4 0.48 0.56 4.92; H5 0.00 -0.01 5.71; C6 -0.04 1.72 4.29; H7 -0.98 2.22 4.53; C8 0.88 2.11 3.28; H9 0.76 2.96 2.61; C10 1.96 1.19 3.28; H11 2.81 1.20 2.61; Cl12 1.13 -1.64 1.30; Cl13 -1.35 -1.56 3.61; Cl14 -1.78 0.89 1.30; Ti(s) 1.81 -0.62 -1.00; Si(s) -0.01 -2.73 -0.54; Ti(s) -0.87 1.71 -1.00; Si(s) -2.70 -0.40 -0.54"}}, "notes": ["TiCpCl3* is taken as it lands from the gas, with no full bond from its Ti to the slab. A form with one may be much lower, and may be the one in which it lands on another face.", "In RPBE the reactant lies above the free molecule at this structure, so that method's rates here mean little."], "doubts": ["Some of these results are doubtful; see the notes after them."], "notes_on_the_results": {"doubts": ["TiCpCl2* moves an atom of the slab by 1.26 Å, so it doesn't simply lie on the face as that was cut."]}, "run_times": ["a search for a fragment's poses with the learned potential PET-MAD (104 atoms): 1,159 s on 16 vCPUs (Intel Xeon).", "a search for a step's saddles with the learned potential PET-MAD, 2 runs (104 atoms): 1,419 to 2,165 s each on 16 vCPUs (AMD EPYC).", "rev-vdW-DF2 search for a saddle and its ends in our DFT code, with the learned potential PET-MAD choosing the steps, 3 runs (104 atoms): 671 to 2,810 s each on 16 vCPUs (AMD EPYC, Intel Xeon).", "rev-vdW-DF2 relaxation of a slab in our DFT code (90 atoms): 52 s on 16 vCPUs (Intel Xeon).", "rev-vdW-DF2 single point on a slab in our DFT code, with a search for lower electronic states, 2 runs (90 atoms): 22 to 345 s each on 16 vCPUs (AMD EPYC).", "r²SCAN+rVV10 single point on a slab in our DFT code, with a search for lower electronic states (90 atoms): 124 s on 16 vCPUs (AMD EPYC).", "optB88-vdW single point on a slab in our DFT code, with a search for lower electronic states (90 atoms): 68 s on 16 vCPUs (Intel Xeon).", "RPBE single point on a slab in our DFT code, with a search for lower electronic states (90 atoms): 38 s on 16 vCPUs (AMD EPYC).", "searches for saddles and their ends with a learned potential, and not DFT (104 atoms): 31 s on one shared H100.", "rev-vdW-DF2 single point on a slab in our DFT code, with a search for lower electronic states (104 atoms): 260 s on 32 vCPUs (AMD EPYC).", "r²SCAN+rVV10 single point on a slab in our DFT code, with a search for lower electronic states (104 atoms): 714 s on 32 vCPUs (Intel Xeon).", "optB88-vdW single point on a slab in our DFT code, with a search for lower electronic states (104 atoms): 495 s on 32 vCPUs (Intel Xeon).", "RPBE single point on a slab in our DFT code, with a search for lower electronic states (104 atoms): 926 s on 32 vCPUs (Intel Xeon).", "rev-vdW-DF2 force constants of an adsorbate by finite differences in our DFT code, 3 runs (104 atoms): 722 to 2,732 s each on 16 vCPUs (AMD EPYC, Intel Xeon)."]}